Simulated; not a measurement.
{"formula": "Ta5As4", "space_group": "I4/m", "property": "Bader charges", "method": {"name": "r²SCAN, with Bader's analysis of the density", "program": "our DFT code", "known_error": "In our tests on over 100 crystals, our DFT code's and VASP's mean charges of an element differed by 0.01 e in the median, and by about 0.3 e at most, in perchlorates, where our DFT code's match a calculation with all the electrons."}, "notes": ["Sites are numbered by element in the order of the structure's list, and are given only where an element's atoms differ by 0.05 e or more.", "A Bader charge is not an oxidation state: in a salt it's usually smaller, and in an alloy it also counts how the atoms share the space.", "Our own script averages the atoms' charges, and gives any maximum of the density on a bond between two like atoms of a non-metal or metalloid to those atoms.", "Electrons between the atoms, as in an electride, count as an atom's unless the density has a maximum there.", "The values leave out spin–orbit coupling."], "structure": {"cell": {"a": 9.837, "c": 3.446}, "sites": [["Ta", "2a", 0, 0, 0], ["Ta", "8h", 0.3054, 0.3686, 0], ["As", "8h", 0.0526, 0.2826, 0]], "relaxed_in": "r²SCAN", "starting_structure": "a measured one from the Crystallography Open Database"}, "values": {"mean_charges_e": {"Ta": 0.89, "As": -1.11}, "charges_of_unlike_sites_e": {"Ta1": 0.52, "Ta2": 0.98}, "mean_basin_volumes_Å3": {"Ta": 15.2, "As": 22.6}}, "ground_state": {"method": "r²SCAN", "program": "our DFT code", "energy_above_hull_meV_per_atom": 0, "magnetic_order": "none"}, "run_times": {"this_property": ["Our DFT code, r²SCAN single point with Bader charges (9 atoms, 625 k-points): 20 s on 4 vCPUs (AMD EPYC)."]}}